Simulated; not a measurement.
{"formula": "La3Ce2NpN6", "space_group": "C2/m", "property": "relaxed structure and formation energy", "method": {"name": "r²SCAN", "program": "dft", "known_error": "On compounds of Pa to Cm in our tests, with or without rVV10, it missed over 50 measured formation enthalpies by 0.07 to 0.08 eV per atom and 147 volumes by 2.2% on average."}, "notes": ["A learned potential took the relaxation's first steps, and DFT finished it. No distortion of lower symmetry was looked for, except any that an order of spins or orbitals brings, so the crystal may be unstable against one.", "The values with spin–orbit coupling rest on a further run, with no atom moved and the spins started along c. All the others leave it out. With Pa to Cm we haven't tested the coupling's effect on the formation energy against measurement, and it can differ much between functionals and between programs.", "The hull is built from a list of measured and predicted phases of these elements, in the same method. Most of those were relaxed by a learned potential and then loosely by DFT, which in a few left the potential's cell as it was.", "In our tests the cohesive energies of Th to Cm missed by up to 1 eV per atom.", "The states at the Fermi level are averaged over about 0.1 eV.", "A label such as La1 counts that element's sites, in the structure's order.", "The formation energy is relative to double hcp La, fcc Ce, α-Np and N₂ molecules.", "Our list of phases has no other structure of this formula, so none was compared.", "r²SCAN leaves the 4f electron of trivalent Ce at the Fermi level, which can make an insulator a metal. A partly filled 4f shell has several states in r²SCAN, and a calculation can end in one that is up to 0.1 eV per atom above the lowest.", "A partly filled 5f shell has several states in r²SCAN, and a calculation can end in one that is up to 0.1 eV per atom above the lowest, with another gap and another ranking of the magnetic orders. In our tests, r²SCAN's volumes for metals with moments on uranium, plutonium or americium ran from 6% too small to 15% too large.", "The moments on neptunium are the spins alone, without the orbital moment, which opposes the spin and is usually as large or larger. The real moments on neptunium, and their order, may be quite different, and in many such metals they vanish.", "Neptunium has no stable isotope, so this crystal is radioactive.", "DFT can miss strong correlation in the 5f bands of neptunium, so the real states at the Fermi level may be quite different.", "r²SCAN can give a metal moments that are too large, or that the real one lacks, and can choose the wrong order.", "The moment on Ce is the spin alone, without the orbital moment, which opposes the spin and is usually larger."], "structure": {"cell": {"a": 6.292, "b": 10.891, "c": 6.334, "beta": 109.34}, "sites": [["La", "2a", 0, 0, 0], ["La", "4g", 0, 0.3325, 0], ["Ce", "4h", 0, 0.1666, 0.5], ["Np", "2d", 0, 0.5, 0.5], ["N", "4i", 0.2537, 0, 0.7288], ["N", "8j", 0.236, 0.3389, 0.7249]], "relaxed_in": "r²SCAN", "before_relaxation": {"source": "a calculated one from the Alexandria database", "space_group": "C2/m", "cell": {"a": 6.243, "b": 10.796, "c": 6.303, "beta": 109.32}, "sites": [["La", "2a", 0, 0, 0], ["La", "4g", 0, 0.3321, 0], ["Ce", "4h", 0, 0.1661, 0.5], ["Np", "2d", 0, 0.5, 0.5], ["N", "4i", 0.2596, 0, 0.7186], ["N", "8j", 0.2256, 0.345, 0.7115]]}}, "values": {"formation_energy_eV_per_atom": -1.608, "energy_above_hull_meV_per_atom": 0, "cohesive_energy_eV_per_atom": 6.01, "band_gap_eV": 0.0, "states_at_fermi_level_per_eV_per_atom": 0.47, "unenhanced_sommerfeld_coefficient_mJ_per_K2_per_mol_of_atoms": 1.11, "density_g_per_cm3": 8.26, "volume_Å3_per_atom": 17.06, "magnetic_order": "antiferromagnetic", "kind_of_order_is_decided_in_this_method": true, "net_moment_μB_per_formula_unit": 0.0, "formation_energy_with_spin_orbit_eV_per_atom": -1.612, "band_gap_with_spin_orbit_eV": 0.0, "states_at_fermi_level_with_spin_orbit_per_eV_per_atom": 0.49, "dimensions_of_bonding": 3, "is_polar": false, "nearest_neighbours_Å": {"Np–N": 2.43, "Ce–N": 2.52, "La–N": 2.63}, "neighbours": {"La1": "6 N (4 at 2.64 and 2 at 2.70 Å), 6 La (2 at 3.62 and 4 at 3.64 Å), 4 Ce at 3.65 Å and 2 Np at 3.65 Å [LaN₆ octahedron, angles 83 to 97°]", "La2": "6 N (2 at 2.63, 2 at 2.64 and 2 at 2.71 Å), 6 La (3 at 3.62, 2 at 3.64 and 1 at 3.65 Å), 4 Ce at 3.65 Å and 2 Np at 3.65 Å [LaN₆ octahedron, angles 84 to 95°]", "Ce": "6 N (4 at 2.52 and 2 at 2.53 Å), 3 Ce at 3.63 Å, 3 Np at 3.63 Å and 6 La at 3.65 Å [CeN₆ octahedron, angles 84 to 94°]", "Np": "6 N (4 at 2.43 and 2 at 2.45 Å), 6 Ce at 3.63 Å and 6 La at 3.65 Å [NpN₆ octahedron]", "N1": "1 Np at 2.45 Å, 2 Ce at 2.53 Å and 3 La (2 at 2.63 and 1 at 2.70 Å)", "N2": "1 Np at 2.43 Å, 2 Ce at 2.52 Å and 3 La (2 at 2.64 and 1 at 2.71 Å)"}, "lowest_mixture_of_other_formulas": [{"formula": "LaCeN2", "space_group": "R-3m", "share_of_atoms": 0.667, "formation_energy_eV_per_atom": -1.619, "structure_is_from": "the Materials Project"}, {"formula": "LaNpN2", "space_group": "R-3m", "share_of_atoms": 0.333, "formation_energy_eV_per_atom": -1.569, "structure_is_by_analogy": true}], "energy_above_that_mixture_meV_per_atom": -5}, "notes_on_the_results": {"notes": ["Through its 6 N, each La shares edges with 6 La, 4 Ce and 2 Np, and corners with 4 Ce and 2 Np. Through its 6 N, Ce shares edges with 6 La, 3 Ce and 3 Np, and corners with 6 La. Through its 6 N, Np shares edges with 6 La and 6 Ce, and corners with 6 La."]}, "run_times": {"relaxation_and_ground_state": ["The learned potential PET-OMat, first guess at the structure, which DFT may not use (12 atoms): 9 s on 4 vCPUs (AMD EPYC).", "r²SCAN single point, 2 runs (12 atoms): 61 s (180 k-points, light settings) and 91 s (60 k-points, spin-polarised) on 4 vCPUs (Intel Xeon).", "r²SCAN single point, 21 runs (spin-polarised): from 34 s (12 atoms, 60 k-points) to 16 min (24 atoms, 256 k-points) on 16 vCPUs, summing to 1.8 h.", "r²SCAN relaxation, with its SCF unconverged (12 atoms, 6×6×6 k-mesh, spin-polarised): 2.0 min on 16 vCPUs (Intel Xeon).", "r²SCAN relaxation, 3 runs (spin-polarised): from 4.5 min (24 atoms, 108 k-points, 6 steps) to 9.9 min (12 atoms, 6×6×6 k-mesh, 10 steps) on 16 vCPUs, summing to 20 min.", "r²SCAN relaxation (24 atoms, 108 k-points, spin-polarised, 6 steps): 7.8 min on 32 vCPUs (Intel Xeon).", "r²SCAN single point with band energies (24 atoms, 256 k-points, bands at 180 k-points, spin-polarised): 5.3 min on 16 vCPUs (Intel Xeon).", "r²SCAN single point with density of states (24 atoms, 50 k-points, 400-point k-mesh for the density of states, spin-polarised): 1.7 min on 16 vCPUs (Intel Xeon).", "r²SCAN+SOC single point with density of states (24 atoms, 50 k-points, 400-point k-mesh for the density of states): 42 min on 16 vCPUs (Intel Xeon).", "Together these used 52 vCPU-hours."]}}